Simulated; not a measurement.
{"formula": "Na2BaSi2O6", "space_group": "P2_1", "property": "spontaneous polarisation and its reversal", "method": {"name": "r²SCAN, by the Berry phase along a path from a relaxed non-polar structure, at 0 K", "program": "The DFT code, with our own scripts for that structure, the path, the branch and the barrier", "known_error": "In our tests on 22 ferroelectric phases, the polarisation at 0 K was typically 28% from the one measured at finite temperature and usually too high, by half or more in all five with barriers under 5 meV per atom. At worst it was 6.6 times the measured one in SrBi₂Ta₂O₉ and 3.5 times in Sn₂P₂S₆, or 1.9 and 2.3 times other published values, which we took up only after seeing those misses. No measurement tests the barrier or the field."}, "notes": ["The polarisation is the change from the reference, a non-polar structure halfway to the reversed crystal, on the one branch that the Berry phase follows over 7 points of a path from there to the crystal, which are interpolated and not relaxed. It is the charge that this route carries, and one that moves other atoms, or turns whole molecules, can give another size or the opposite sign.", "The reference was relaxed with its symmetry held, and is given with its own axes, origin and order of sites.", "The reference is the top of the path. Another route could be easier.", "The ideal field comes from the path's steepest slope of the energy against the polarisation, with the whole crystal turning over at once. Real crystals switch at far lower fields, by moving the walls between domains, if they don't break down first.", "References were sought only in the crystal's primitive cell. An antipolar order that needs a larger cell wasn't tried, and could lie far lower, even below the crystal.", "The remaining notes are on the crystal's structure and ground state.", "The gap in r²SCAN is typically 20 to 30% too narrow, by our tests."], "caution": "Some of these results are doubtful; see the notes after them.", "values": {"spontaneous_polarisation_μC_per_cm2": 4.9, "switching_barrier_upper_bound_meV_per_atom": 28.8, "polar_well_depth_upper_bound_meV_per_atom": 28.8, "ideal_switching_field_upper_bound_MV_per_cm": 160, "its_components_along_the_axes_μC_per_cm2": {"b": 4.9}, "quanta_between_branches_μC_per_cm2": {"b": 24.7}, "shifts_along_the_polarisation_Å": {"Na1": 0.17, "Na2": 0.18, "Ba": 0.24, "Si1": -0.06, "Si2": -0.02, "O1": 0.32, "O2": -0.42, "O3": 0.27, "O4": -0.42, "O5": 0.19, "O6": 0.07}, "reference_band_gap_eV": 4.76, "reference_energy_above_the_crystal_meV_per_atom": 28.8, "reference_structure": {"space_group": "P2_1/m", "cell": {"a": 5.506, "b": 5.026, "c": 11.219, "beta": 93.67}, "sites": [["Na", "2e", 0.1949, 0.25, 0.0035], ["Na", "2e", 0.7093, 0.25, 0.815], ["Ba", "2e", 0.2526, 0.25, 0.3979], ["Si", "2e", 0.1864, 0.25, 0.689], ["Si", "2e", 0.7082, 0.25, 0.1518], ["O", "2e", 0.4274, 0.25, 0.1807], ["O", "2e", 0.4487, 0.25, 0.6357], ["O", "2e", 0.767, 0.25, 0.014], ["O", "2e", 0.9647, 0.25, 0.5898], ["O", "4f", 0.1418, 0.0019, 0.7821]]}}, "structure": {"cell": {"a": 5.708, "b": 4.77, "c": 11.366, "beta": 91.47}, "sites": [["Na", "2a", 0.1818, -0.0022, 0.4851], ["Na", "2a", 0.3006, 0.5, 0.3211], ["Ba", "2a", 0.2518, 1.0121, 0.0971], ["Si", "2a", 0.2206, 0.9488, 0.8042], ["Si", "2a", 0.3218, 0.4567, 0.652], ["O", "2a", 0.0128, 0.5282, 0.1276], ["O", "2a", 0.1739, 0.6247, 0.7549], ["O", "2a", 0.2248, 0.5182, 0.5214], ["O", "2a", 0.2532, 0.1224, 0.679], ["O", "2a", 0.4024, 0.002, 0.3221], ["O", "2a", 0.4572, 0.9756, 0.8826]], "relaxed_in": "r²SCAN", "starting_structure": "a measured one from the Crystallography Open Database"}, "ground_state": {"method": "r²SCAN", "program": "dft", "energy_above_hull_meV_per_atom": 8, "magnetic_order": "none"}, "notes_on_the_results": {"notes": ["The shifts of the crystal's sites run from the reference to the crystal, and are measured from the mean of the O atoms. The largest shift in any direction is 0.89 Å, of O.", "The path has a gap at every point that was calculated.", "Another reference, in space group P2_1/m, lies 172 meV per atom above the crystal. Its unrelaxed path's barrier is 172 meV per atom. By that route the polarisation would be 44.5 μC/cm² along −b, since other atoms end in other places, and so more or less charge is carried across the crystal.", "Another reference, in space group Pmmn, lies 361 meV per atom above the crystal. Its unrelaxed path's barrier is 361 meV per atom. It gives the same polarisation.", "Another reference, in space group Pmmn, lies 533 meV per atom above the crystal. Its unrelaxed path's barrier is 533 meV per atom. By that route the polarisation would be 44.5 μC/cm² along −b, since other atoms end in other places, and so more or less charge is carried across the crystal.", "The search went on to far references, which take a large shear, or a shift of over 1.2 Å for some atom or 0.56 Å as a root mean square. Their paths' values are printed only for comparison, since a real crystal may well not switch by so long a route.", "A far one, in space group C222_1, lies 518 meV per atom above the crystal. Its unrelaxed path's barrier is 733 meV per atom, and it carries 19.8 μC/cm².", "A far one, in space group C222_1, lies 789 meV per atom above the crystal. Its unrelaxed path's barrier is 823 meV per atom, and it carries 56.9 μC/cm²."]}, "run_times": {"this_property": ["r²SCAN relaxation, 13 runs (22 atoms): from 7 s (32 k-points, 2 steps) to 26 s (36 k-points, 12 steps) on 16 vCPUs (AMD EPYC), summing to 2.9 min.", "r²SCAN single point, 2 runs (22 atoms): 10 s (140 k-points) and 11 s (128 k-points) on 16 vCPUs (AMD EPYC).", "r²SCAN single point, 3 runs (22 atoms): from 23 s (120 k-points) to 41 s (144 k-points) on 4 vCPUs (AMD EPYC), summing to 1.7 min.", "r²SCAN single point with band energies, 7 runs (22 atoms): from 9 s (32 k-points, bands at 37 k-points) to 20 s (80 k-points, bands at 102 k-points) on 16 vCPUs (AMD EPYC), summing to 99 s.", "r²SCAN single point with band energies, 6 runs (22 atoms): from 16 s (32 k-points, bands at 15 k-points) to 27 s (80 k-points, bands at 5 k-points) on 4 vCPUs (AMD EPYC), summing to 2.2 min.", "r²SCAN single point with Berry-phase polarisation, 46 runs (22 atoms): from 25 s (90 k-points) to 85 s (144 k-points) on 16 vCPUs, summing to 38 min.", "r²SCAN single point with Berry-phase polarisation, 2 runs (22 atoms): 73 s (144 k-points) and 82 s (90 k-points) on 4 vCPUs (AMD EPYC).", "The learned potential PET-OMat, screening of polarisation-switching paths (22 atoms, 2 paths): 14 s on 4 vCPUs (Intel Xeon).", "Together these used 12 vCPU-hours."]}}